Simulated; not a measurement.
{"formula": "CoFe2O4", "space_group": "Imma", "property": "relaxed structure and ground state", "method": {"name": "PBE0", "program": "dft", "in_general": "The crystal is relaxed with density functional theory in a plane-wave PAW code, using PBE0, a hybrid functional with a quarter of exact exchange, with spin. DFT starts from a learned potential's guess (PET-MAD or PET-OMat) where that lies near the starting structure, and from the starting structure too where the guess goes far. A few collinear magnetic orders are tried wherever a moment survives, and the relaxation keeps the starting symmetry unless such an order lowers it. All this is at 0 K, for perfectly ordered crystals, without zero-point energy, spin–orbit coupling, a Hubbard U or long-range dispersion forces. Here r²SCAN relaxes each crystal first and searches its magnetic orders. PBE0 then relaxes it again on a coarser k-mesh, and its energy is corrected to the usual mesh by the change that r²SCAN shows between the two. In HSE06, where we tested it, that leaves an error of about 2 meV per atom in an insulator, and up to 20 in a metal. Where both functionals give a crystal no moments and a gap of over 0.15 eV, and r²SCAN shows that the coarser mesh displaces its structure, that is corrected in the same way.", "caveats": ["The hcp Co that was compared keeps the crystal's symmetry. In our tests in HSE06, a state of its d orbitals with lower symmetry lay up to 0.11 eV per atom below that, though still above fcc Co.", "The real crystal is a cubic spinel that is mostly inverse, with Co and Fe mixed on the octahedral sites. This is an ordered model of the wholly inverse one, in Imma, whose a and b axes lie at 45° to the cube's."]}, "notes": ["The hcp Co that was compared keeps the crystal's symmetry. In our tests in HSE06, a state of its d orbitals with lower symmetry lay up to 0.11 eV per atom below that, though still above fcc Co."], "values": {"volume_Å3_per_atom": 10.49, "density_g_per_cm3": 5.31, "formation_energy_eV_per_atom": -1.726, "band_gap_eV": 2.83, "least_direct_gap_eV": 2.95, "magnetic_order": "ferrimagnetic", "net_spin_moment_μB_per_formula_unit": 3.0, "largest_atomic_spin_moment_μB": 4.0}, "structure": {"cell": {"a": 5.934, "b": 5.891, "c": 8.4}, "sites": [["Co", "4a", 0, 0, 0], ["Fe", "4c", 0.25, 0.25, 0.25], ["Fe", "4e", 0, 0.25, 0.6195], ["O", "8h", 0, 0.0147, 0.2511], ["O", "8i", 0.2441, 0.25, 0.0112]], "relaxed_in": "PBE0", "starting_structure": "a guess, made by putting its elements into the structure of NiFe2O4 from the Materials Project", "before_relaxation": {"space_group": "Imma", "cell": {"a": 5.936, "b": 5.939, "c": 8.341}, "sites": [["Co", "4a", 0, 0, 0], ["Fe", "4c", 0.25, 0.25, 0.25], ["Fe", "4e", 0, 0.25, 0.6225], ["O", "8h", 0, 0.0135, 0.2477], ["O", "8i", 0.2404, 0.25, 0.0084]]}}, "notes_on_the_results": {"notes": ["Relaxed CoFe₂O₄: space group Imma, 14 atoms in the primitive cell, 10.49 Å³ per atom, 5.31 g/cm³", "Neighbours: Co has 6 O (4 at 2.07 and 2 at 2.11 Å) [CoO₆ octahedron, angles 86 to 94°]. Fe1 has 6 O (2 at 2.01 and 4 at 2.03 Å) [FeO₆ octahedron, angles 86 to 94°]. Fe2 has 4 O (2 at 1.87 and 2 at 1.90 Å) [FeO₄ tetrahedron]. O1 has 3 Fe (1 at 1.90 and 2 at 2.03 Å) and 1 Co at 2.11 Å. O2 has 2 Fe at 1.87 and 2.01 Å and 2 Co at 2.07 Å. The shortest Co–Co distance is 2.95 Å, Co–Fe 2.96 Å and Fe–Fe 2.97 Å.", "Formation energy: −1.726 eV per atom, from ferromagnetic fcc Co (space group Fm-3m; PBE0 puts this form 130 meV per atom lower than hcp Co), ferromagnetic bcc Fe (space group Im-3m) and O₂ molecules.", "Magnetism: ferrimagnetic, with a net moment of 3.00 μB per formula unit (μ₀M = 0.476 T). Spins are parallel out to 2.97 Å, and opposed in all of the Fe1–Fe2 pairs at 3.44 Å and in all of the Co–Fe2 pairs at 3.46 Å. The moments within atomic spheres, whose radii are about 0.4 of each atom's shortest bond and so grow with it, are Co 2.58, Fe1 4.00, Fe2 −3.77, O1 0.09 μB. r²SCAN searched the magnetic orders from 20 collinear starts, and its best with opposed spins was then relaxed in PBE0, as were parallel spins. In PBE0 it lies 198 meV per Co or Fe atom below them. In r²SCAN itself, the best order with opposed spins lies 284 meV per Co or Fe atom below parallel spins.", "r²SCAN had relaxed the crystal to 10.35 Å³ per atom.", "Band gap (PBE0): 2.83 eV, indirect, from the zone-boundary point k = (0, 0, 1) to Γ. Both edges belong to the minority spin. The least direct gap within one spin is 2.95 eV, at the zone-boundary point k = (0, 0, 1). On this structure r²SCAN's gap is 0.12 eV, and its least direct gap within one spin is 0.31 eV. Here k is in the reciprocal axes of the conventional cell."]}, "run_times": {"this_calculation": ["The learned potential PET-OMat, first guess at the structure, which DFT may not use (14 atoms): 10 s on 4 vCPUs (Intel Xeon).", "r²SCAN single point, 18 runs (14 atoms): from 10 s (4×4×4 k-mesh, spin-polarised) to 48 s (5×5×5 k-mesh, spin-polarised, light settings) on 4 vCPUs, summing to 6.5 min.", "r²SCAN single point, 10 runs (spin-polarised): from 9 s to 26 s (both of those: 28 atoms, 64 k-points, light settings) on 16 vCPUs (AMD EPYC), summing to 2.8 min.", "r²SCAN relaxation, 2 runs (14 atoms, 300 k-points, spin-polarised): 27 s (6 steps) and 42 s (5 steps) on 16 vCPUs (AMD EPYC).", "r²SCAN+U single point, 24 runs: from 7 s (14 atoms, 48 k-points, spin-polarised, light settings) to 30 s (28 atoms, 24 k-points, spin-polarised, light settings) on 4 vCPUs, summing to 5.6 min.", "r²SCAN+U single point, 2 runs (14 atoms, 300 k-points, spin-polarised): 8 to 10 s each on 16 vCPUs (AMD EPYC).", "r²SCAN+U search for the lowest filling of the orbitals, 2 runs (14 atoms, 16 k-points, spin-polarised, light settings): 7 to 71 s each on 4 vCPUs (AMD EPYC).", "PBE0 single point, 3 runs (14 atoms, spin-polarised): from 33 s (48 k-points) to 2.1 min (75 k-points) on 16 vCPUs, summing to 3.9 min.", "PBEsol+U single point, 4 runs (14 atoms, 16 k-points, spin-polarised): 5 to 8 s each on 4 vCPUs, summing to 25 s.", "PBEsol+U search for the lowest filling of the orbitals, 2 runs (14 atoms, 16 k-points, spin-polarised, light settings): 28 to 39 s each on 4 vCPUs (AMD EPYC).", "PBE0 single point, 2 runs (14 atoms, 75 k-points, spin-polarised): 2.0 to 2.4 min each on 16 vCPUs (AMD EPYC).", "PBE0 relaxation, 2 runs (14 atoms, 75 k-points, spin-polarised, 6 steps): 1.7 to 2.2 min each on 16 vCPUs (AMD EPYC).", "r²SCAN single point with band energies, 2 runs (14 atoms, 576 k-points, spin-polarised): 22 s (bands at 153 k-points) and 26 s (bands at 23 k-points) on 16 vCPUs.", "PBE0 single point with band energies (14 atoms, 48 k-points, bands at 1 k-point, spin-polarised): 37 s on 16 vCPUs (AMD EPYC).", "Together these used 5.8 vCPU-hours."]}}